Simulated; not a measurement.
{"formula": "CaPd4As2", "space_group": "Cmmm", "property": "relaxed structure and formation energy", "method": {"name": "r²SCAN", "program": "dft", "known_error": "On compounds other than oxides and halides in our tests, it missed measured formation enthalpies by 0.06 eV per atom and volumes by 1.6% on average. Its competing phases and elements may have used any of our builds. Put on one zero, their energies agreed within 0.13 meV per atom in nine of ten, but about one magnetic run in fifty ended in another state."}, "notes": ["A learned potential took the relaxation's first steps, and DFT finished it. No distortion of lower symmetry was looked for, except any that an order of spins or orbitals brings, so the crystal may be unstable against one.", "The hull is built from a list of measured and predicted phases of these elements, in the same method. Most of those were relaxed by a learned potential and then loosely by DFT, which in a few left the potential's cell as it was.", "In our tests the cohesive energies of 22 transition metals missed by 0.4 eV per atom on average, and a compound carries its elements' errors in proportion.", "The states at the Fermi level are averaged over about 0.1 eV.", "A label such as Pd1 counts that element's sites, in the structure's order.", "The formation energy is relative to fcc Ca, fcc Pd (ferromagnetic in r²SCAN, unlike the real metal; the moments lower that metal by about 10 meV per Pd atom) and black As (not its usual form)."], "values": {"formation_energy_eV_per_atom": -0.655, "energy_above_hull_meV_per_atom": 49, "cohesive_energy_eV_per_atom": 4.12, "band_gap_eV": 0.0, "states_at_fermi_level_per_eV_per_atom": 0.39, "unenhanced_sommerfeld_coefficient_mJ_per_K2_per_mol_of_atoms": 0.91, "density_g_per_cm3": 8.21, "volume_Å3_per_atom": 17.78, "magnetic_order": "none", "dimensions_of_bonding": 3, "is_polar": false, "nearest_neighbours_Å": {"Pd–As": 2.44, "Ca–Pd": 3.2}, "neighbours": {"Ca": "8 Pd (4 at 3.20 and 4 at 3.23 Å) and 8 As at 3.32 Å", "Pd1": "2 As at 2.44 Å (127° apart), 8 Pd (2 at 2.86, 2 at 2.87 and 4 at 3.07 Å) and 2 Ca at 3.20 Å", "Pd2": "3 As (2 at 2.44 and 1 at 2.95 Å, the nearest two 125° apart), 8 Pd (2 at 2.83, 2 at 2.86 and 4 at 3.07 Å) and 2 Ca at 3.23 Å", "As": "5 Pd (4 at 2.44 and 1 at 2.95 Å), 1 As at 2.52 Å and 4 Ca at 3.32 Å"}, "lowest_mixture_of_other_formulas": [{"formula": "CaPd3As2", "space_group": "C2/m", "share_of_atoms": 0.623, "formation_energy_eV_per_atom": -0.775, "structure_is_from": "Alexandria"}, {"formula": "Ca3Pd20As6", "space_group": "Fm-3m", "share_of_atoms": 0.377, "formation_energy_eV_per_atom": -0.57, "structure_is_from": "Alexandria"}], "energy_above_that_mixture_meV_per_atom": 43}, "structure": {"cell": {"a": 4.335, "b": 13.187, "c": 4.355}, "sites": [["Ca", "2a", 0, 0, 0], ["Pd", "4i", 0, 0.3213, 0], ["Pd", "4j", 0, 0.1807, 0.5], ["As", "4j", 0, 0.4044, 0.5]], "relaxed_in": "r²SCAN", "before_relaxation": {"source": "a calculated one from the Alexandria database", "space_group": "Cmmm", "cell": {"a": 4.402, "b": 13.163, "c": 4.419}, "sites": [["Ca", "2a", 0, 0, 0], ["Pd", "4i", 0, 0.3209, 0], ["Pd", "4j", 0, 0.1798, 0.5], ["As", "4j", 0, 0.4029, 0.5]]}}, "notes_on_the_results": {"notes": ["Through its 8 As, Ca shares faces with 4 Ca, edges with 4 Ca and 8 Pd, and corners with 24 Pd. Through its 2 As, Pd1 shares edges with 2 Ca, and corners with 4 Ca and 8 Pd (Pd–As–Pd 63 to 127°). Through its 3 As, Pd2 shares edges with 2 Ca and 2 Pd, and corners with 8 Ca and 8 Pd (Pd–As–Pd 63 to 125°).", "The crystal lies 49 meV per atom above another structure of this formula, one from Alexandria in space group P4_2/mnm. That structure has a formation energy of −0.704 eV per atom and 17.3 Å³ per atom, and is listed with 14 atoms in its primitive cell. On its own mesh of k-points, that structure's gap is zero in r²SCAN.", "No lower state came from starting with parallel spins."]}, "run_times": {"relaxation_and_ground_state": ["The learned potential PET-MAD, first guess at the structure, which DFT may not use (7 atoms): 14 s on 4 vCPUs (AMD EPYC).", "r²SCAN single point, 5 runs (7 atoms): from 11 s (280 k-points, light settings) to 25 s (756 k-points) on 4 vCPUs (Intel Xeon), summing to 87 s.", "r²SCAN relaxation (7 atoms, 288 k-points, 7 steps): 35 s on 4 vCPUs (Intel Xeon).", "r²SCAN single point with band energies (7 atoms, 324 k-points, bands at 301 k-points): 10 s on 16 vCPUs (Intel Xeon).", "Together these used 12 vCPU-minutes."]}}